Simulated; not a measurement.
{"fragment": "AlH3(N(CH3)3)", "formula": "AlC3H12N", "face": "RhAl(110)", "about": "Part of a network of reactions for the thermal atomic layer deposition of RhAl on itself. The slab was cut from the crystal at rev-vdW-DF2's lattice (a = 2.990 Å), and is 6.4 Å thick, with its lowest 50% of atoms held and Al and Rh outermost. In rev-vdW-DF2 it had the lowest surface energy of 8 endings of 5 low-index faces that aren't polar, each in its smallest cell, at chemical potentials midway between those of the film's equilibria with its two neighbouring solids. In rev-vdW-DF2's tests of this slab with Cl, CO and an adatom, a finer k-mesh than the energies' moved an energy of adsorption by up to 0.04 eV (2.3%), a wider cell (where the site was the same) by 0.009 eV (0.5%), and more held layers by 0.06 eV (3.7%), where the percentages are of those energies' mean size.", "method": "Plane-wave PAW DFT. rev-vdW-DF2 made the structures and vibrations, from starts that learned potentials proposed, and r²SCAN+rVV10, optB88-vdW and RPBE are single points on those structures. optB88-vdW is close kin to rev-vdW-DF2, so their agreement shows little, and RPBE has no dispersion, so it binds large fragments too weakly. A star marks what is adsorbed. Each fragment is alone in its cell on a clean face, where a film that grows is crowded and rough. Energies are electronic, with no zero-point energy unless they say so. The slab is Al32Rh32, with its lowest 32 atoms held, in a cell of 1.01 nm² by 25 Å, with a dipole correction. Its k-mesh is 2×2 shifted for structures and 3×3 for energies, which are extrapolated from a Gaussian smearing of 0.2 eV. Each energy had a search for lower electronic states. rev-vdW-DF2's also tested for a magnet, and the other methods have spin only where it found one. Free molecules and solids were relaxed in rev-vdW-DF2 too, in cells and meshes of their own, and each method has one cutoff for them and the slab. Atoms count as bonded within 1.22 times the sum of their covalent radii plus 0.1 Å, and hollows of different stacking aren't told apart. Wavenumbers are with the slab held still, so by the reduced mass the stretch of a bond to one of its atoms is too low, by up to about half where that atom is much the lighter.", "search": "The learned potential PET-MAD relaxed 112 starts, which were made by bringing the free molecule down onto the face, and as that could put its centre on the slab, 72 more that were docked. It then tried 96 changes to the lowest. Another learned potential relaxed 144 more starts. DFT relaxed 3 of the proposed structures.", "known_errors": ["Against 9 binding energies of H, O and small molecules on Ru, Rh and Ir, derived from measurements, the mean absolute error was 0.33 eV (29% of the mean size) in rev-vdW-DF2, 0.49 (43%) in r²SCAN+rVV10, 0.33 (29%) in optB88-vdW and 0.29 (25%) in RPBE. In rev-vdW-DF2, all of them were too strong. RPBE's error is mostly that of NH₃ and two alkanes, which it binds too weakly or not at all. In rev-vdW-DF2, 7 differences between them of over 0.2 eV (0.61 on average) were 25% off, and 100% had the right sign. So rev-vdW-DF2 missed our pass mark (0.2 eV and 25%, with differences under 50% off and 85% right in sign). Trends between faces are barely tested. No measured case had a halogen, a precursor or a large ligand, or was on Mo or a compound.", "In all 26 whole reactions that were checked against tabulated enthalpies (of metal halides, carbonyls and RuO₄), all four methods put the way from the gaseous precursor to the film too far uphill, by a mean 1.6 to 1.9 eV a molecule (47% to 57% of the mean size). Their spread doesn't show this error, and how it's shared among the steps is unknown.", "A random 75 early fragments were searched again, about three times as hard and from another seed. In rev-vdW-DF2 that found a state over 0.1 eV lower (3% of a mean formation energy) in 6 of them, by at most 0.8 eV. The larger ones among them had had about 50 to 65 starts on PET-MAD, where later ones have 112."], "first_starts_that_became_something_else_on_PET-MAD": {"AlH2(N(CH3)3)* + H*": 10, "AlH(N(CH3)3)* + 2 H*": 6}, "adsorption_energy_eV": {"reaction": "AlH3(N(CH3)3)(g) → AlH3(N(CH3)3)*", "rev-vdW-DF2": -3.18, "r²SCAN+rVV10": -3.62, "optB88-vdW": -3.03, "RPBE": -2.24, "range": "1.38 eV, 46% of their mean size (0.59 eV without RPBE)", "signs": "agree"}, "formation_energy_eV": {"reaction": "Al(solid) + 3 CH4(g) + NH3(g) → AlH3(N(CH3)3)* + 1.5 H2(g)", "rev-vdW-DF2": -0.57, "r²SCAN+rVV10": -0.7, "optB88-vdW": -0.64, "RPBE": 1.13, "range": "1.83 eV, 241% of their mean size (0.13 eV without RPBE)", "signs": "differ, but only by RPBE's"}, "desorption": {"about": "Whole, by detailed balance with an ideal gas, assuming that every collision sticks with no barrier, on 15 sites a nm². It may react sooner. The adsorbate's atoms vibrate harmonically on a rigid slab, with imaginary modes and those under 50 cm⁻¹ raised to that, which understates the entropy of what is loosely bound.", "°C": [200, 300, 400], "rev-vdW-DF2_zero_point_change_on_adsorbing_eV": 0.02, "free_energy_of_adsorption_at_10_Pa_eV": {"rev-vdW-DF2": [-1.87, -1.61, -1.35], "r²SCAN+rVV10": [-2.32, -2.06, -1.8], "optB88-vdW": [-1.72, -1.46, -1.2], "RPBE": [-0.93, -0.67, -0.41]}, "log10_rate_constant_per_s": {"rev-vdW-DF2": [-16.0, -10.3, -6.3], "r²SCAN+rVV10": [-20.8, -14.2, -9.6], "optB88-vdW": [-14.4, -9.0, -5.1], "RPBE": [-6.0, -2.0, 0.8], "range": [14.8, 12.2, 10.4], "range_without_RPBE": [6.4, 5.2, 4.5]}}, "in_rev-vdW-DF2": {"bonded": "Al to 1 Al and 2 Rh; H to 1 Rh (×2)", "bonds_to_the_slab_Å": {"Al1–Rh(s)": [2.52, 2.52], "Al1–Al(s)": [2.89], "H16–Rh(s)": [1.66], "H17–Rh(s)": [1.66]}, "own_bonds_Å": {"Al1–N6": 2.08, "C2–N6": 1.49, "N6–C7": 1.49, "N6–C11": 1.49, "Al1–H15": 1.61, "Al1–H16": 1.94, "Al1–H17": 1.94}, "bader_charge_e": 0.65, "bader_charges_e": {"Al1": 2.13, "C2": 0.28, "N6": -1.12, "C7": 0.27, "C11": 0.28}, "work_function_eV": {"clean": 5.05, "with_it": 3.41}, "d_band_centre_of_the_bonded_atoms_when_clean_eV": -1.61, "largest_move_of_a_slab_atom_Å": 0.19, "wavenumbers_cm-1": "50 57 64 126 153 165 245 261 266 281 290 298 318 346 416 419 501 567 668 737 741 806 974 979 1031 1082 1083 1214 1216 1228 1387 1388 1423 1425 1431 1440 1452 1454 1465 1698 1710 1792 2909 2929 2933 2989 3014 3015 3017 3046 3047", "poses_and_their_eV_above_it_on_the_structures_mesh": [["Al to 1 Al and 2 Rh; H to 1 Rh (×2)", 0.0], ["Al to 2 Al and 2 Rh; H to 1 Rh (×2)", 0.03]], "structure_Å": "Al1 0.00 0.00 2.01; C2 1.57 0.37 4.39; H3 0.71 1.01 4.64; H4 2.05 0.01 5.32; H5 2.30 0.95 3.80; N6 1.10 -0.79 3.59; C7 2.27 -1.64 3.25; H8 3.00 -1.07 2.66; H9 1.94 -2.51 2.65; H10 2.75 -2.00 4.17; C11 0.14 -1.59 4.40; H12 -0.73 -0.97 4.64; H13 0.64 -1.93 5.33; H14 -0.18 -2.46 3.82; H15 -1.03 0.75 2.98; H16 -0.87 -1.69 1.62; H17 1.30 1.39 1.62; Al(s) -1.63 1.15 -0.08; Rh(s) 1.04 1.11 0.00; Rh(s) -0.69 -1.35 0.00"}, "run_times": ["a search for a fragment's poses with the learned potential PET-MAD (81 atoms): 670 s on 16 vCPUs (AMD EPYC).", "relaxations with a learned potential, and not DFT (81 atoms): 25 s on one shared H100.", "rev-vdW-DF2 relaxation of a slab, 4 runs (64 to 81 atoms): 21 to 224 s each on 16 vCPUs (AMD EPYC, Intel Xeon).", "rev-vdW-DF2 single point on a slab, with a search for lower electronic states, 4 runs (64 to 81 atoms): 12 to 231 s each on 16 vCPUs (AMD EPYC, Intel Xeon).", "r²SCAN+rVV10 single point on a slab, with a search for lower electronic states, 2 runs (64 to 81 atoms): 72 to 220 s each on 16 vCPUs (AMD EPYC, Intel Xeon).", "optB88-vdW single point on a slab, with a search for lower electronic states, 2 runs (64 to 81 atoms): 21 to 49 s each on 16 vCPUs (AMD EPYC, Intel Xeon).", "RPBE single point on a slab, with a search for lower electronic states, 2 runs (64 to 81 atoms): 18 to 26 s each on 16 vCPUs (AMD EPYC).", "rev-vdW-DF2 force constants of an adsorbate by finite differences in the DFT code, 3 runs (81 atoms): 224 to 501 s each on 16 vCPUs (AMD EPYC, Intel Xeon)."]}